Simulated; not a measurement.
{"formula": "K2PaOsO6", "space_group": "Fm-3m", "property": "refractive index and optical absorption", "method": {"name": "r²SCAN by independent particles, moved to HSE06's gap, without excitons, local fields, phonons or spin–orbit coupling", "program": "dft", "known_error": "We have no test on magnets, and in our tests on 54 other crystals with direct gaps over 1.2 eV, it missed the refractive index measured below the gap by 3% on average."}, "notes": ["Spin–orbit coupling, which is left out, may change the gap and this spectrum.", "The onsets share the error of HSE06's gap. In our one test on a magnet of a 4d or 5d metal HSE06's gap was about 2 eV wider than the measured one, and in 44 magnetic insulators of 3d metals it missed by 0.7 eV on average.", "The remaining notes are on the crystal's structure and ground state.", "Few compounds of Pa have been made, so a missing competing phase is likelier than usual.", "The magnetic orders were compared without spin–orbit coupling, which is strong on Os, and can change which is lowest.", "r²SCAN can choose the wrong magnetic order, or give one to a crystal that really has none."], "caution": "Some of these results are doubtful; see the notes after them.", "structure": {"cell": {"a": 8.259}, "sites": [["K", "8c", 0.25, 0.25, 0.25], ["Pa", "4a", 0, 0, 0], ["Os", "4b", 0.5, 0.5, 0.5], ["O", "24e", 0.2628, 0, 0]], "relaxed_in": "r²SCAN", "starting_structure": "a calculated one from the Alexandria database"}, "values": {"refractive_index_at_long_wavelengths": 2.32, "electronic_permittivity": 5.38, "refractive_index_at_589_nm": 2.58, "abbe_number": null, "onset_of_direct_absorption_at_1_per_μm_eV": 2.64, "onset_above_band_gap_eV": 0.99, "onset_of_direct_absorption_at_10_per_μm_eV": 2.7, "direct_absorption_at_589_nm_per_μm": 0, "efficiency_of_an_ideal_solar_cell_0.5_μm_thick_by_direct_absorption_percent": 5.7}, "ground_state": {"method": "r²SCAN", "program": "dft", "energy_above_hull_meV_per_atom": 0, "magnetic_order": "antiferromagnetic"}, "notes_on_the_results": {"notes": ["Every transition is moved up by 1.13 eV, which makes the least direct gap 2.18 eV, as in HSE06. The band gap in HSE06 is 1.64 eV, and without phonons nothing is absorbed between the two.", "The transition across r²SCAN's least direct gap is forbidden or nearly so: its Kane energy 2|p|²/m is under 0.01 eV. The first transition at that point whose mean Kane energy is 1 eV or more lies 0.57 eV higher.", "Direct absorption that is under 1 per μm, but can still matter in a thick piece, begins at the least direct gap of 2.18 eV.", "The polarisations' onsets lie close together: their spread, from where one reaches 1 per μm to where all do, is 0.03 eV.", "Up to 9 eV, the mean ε₂, smoothed by 0.1 eV, has 5 peaks, of which the lowest in energy and the most prominent are 8.9 at 2.8 eV, 7.2 at 4.7 eV, 4.5 at 5.9 eV and 5.4 at 8.0 eV.", "The mean index rises by 0.5483 from 656 to 486 nm, for an Abbe number of 2.9, which doesn't count, since the crystal absorbs at or near those wavelengths.", "Sunlight (AM1.5G) offers 24.3 mA/cm² above the band gap of 1.64 eV, of which a film 500 nm thick on a mirror, with no reflection at its front, absorbs 4.8 by direct transitions. With only the radiative loss of a perfect absorber with that gap, a film's efficiency would be 5.7%. With so indirect a gap a real film also absorbs with a phonon's help, as silicon does, and could be far more efficient. That is as uncertain as the absorption near the edge.", "The shift exceeds the gap that it corrects, so the strength of the absorption near the edge is uncertain. Where that absorption is strong, the index is uncertain too, even at long wavelengths. In a magnet one shift for all transitions is crude, and those within an ion's own shell, which colour many such crystals, are missing. Its magnetic order, with its orbitals, has less symmetry than the given structure, and so adds to any difference between polarisations. Domains, or warmth, would average that part out. With Pa, spin–orbit coupling could lower the edge by anything from almost nothing to about 1.2 eV, and no value from this spectrum is corrected for that. If p, d or f levels of Pa and Os form a band edge, spin–orbit coupling mixes them, which can brighten a weak or forbidden transition, though not one that parity forbids. r²SCAN misplaces the f levels of Pa, so the transitions from or to them are unreliable.", "The order of its spins splits polarisations that the given structure makes alike, so the spread of the onsets is unsure, and the birefringence may owe something to that order.", "HSE06 can hold up moments and open a false gap in a compound of a 4d or 5d metal that is really a metal, as many ruthenates and molybdates are.", "The remaining notes are on the crystal's structure and ground state.", "Without a U, the gap in r²SCAN of a compound with moments on an open d shell can be several times too narrow."]}, "run_times": {"this_property": ["HSE06 single point with band energies (20 atoms, 32 k-points, bands at 1 k-point, spin-polarised): 3.5 min on 16 vCPUs (Intel Xeon).", "r²SCAN single point with independent-particle optics, 2 runs (20 atoms, 150 k-points, spin-polarised): 38 s (1 k-point for the optics, 60 empty bands) and 15 min (95 empty bands, k·p interpolation between the k-points) on 16 vCPUs (Intel Xeon).", "Together these used 5.1 vCPU-hours."]}}